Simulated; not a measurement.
{"formula": "C6H16N6O10Zn", "space_group": "C2/c", "property": "spin–orbit splittings at the band edges", "method": {"name": "r²SCAN with spin–orbit coupling", "program": "dft", "known_error": "In our tests on 11 semiconductors with no atom heavier than tellurium, r²SCAN's split-off energies were typically 5% under the measured ones (in Carrier and Wei, arXiv:cond-mat/0403409), while its gaps are usually too narrow, and its spin splittings have had only one test against measurement (Sakano et al., arXiv:1205.3005)."}, "notes": ["The bands, and so the gap, were made self-consistent with spin–orbit coupling, with no atom moved.", "The crystal has an inversion, which with time reversal keeps every level twofold, so no band's spins are split.", "The remaining notes are on the crystal's structure and ground state.", "In a crystal of molecules, the gap in r²SCAN+rVV10 was typically 35 to 45% narrower than by G₀W₀ in our tests."], "values": {"r²SCAN_gap_without_the_coupling_eV": 3.86, "r²SCAN_gap_with_the_coupling_eV": 3.86, "valence_top_at": "Γ", "conduction_bottom_at": "Γ", "valence_spin_splitting_meV": 0, "valence_spin_splitting_coefficient_α_eV_Å": 0, "conduction_spin_splitting_meV": 0, "conduction_spin_splitting_coefficient_α_eV_Å": 0}, "structure": {"cell": {"a": 13.465, "b": 10.058, "c": 11.156, "beta": 114.43}, "sites": [["Zn", "4e", 0, 0.1664, 0.25], ["C", "8f", 0.1208, 0.1344, 0.5264], ["C", "8f", 0.1232, 0.3259, 0.8979], ["C", "8f", 0.1257, 0.2853, 0.4979], ["O", "8f", 0.0792, 0.3194, 0.3789], ["O", "8f", 0.0797, 0.0599, 0.4267], ["O", "8f", 0.1332, 0.152, 0.1987], ["O", "8f", 0.1573, 0.0983, 0.6436], ["O", "8f", 0.1744, 0.363, 0.5913], ["N", "8f", 0.1013, 0.3586, 1.0009], ["N", "8f", 0.1313, 0.1993, 0.8695], ["N", "8f", 0.1359, 0.4214, 0.8233], ["H", "8f", 0.1138, 0.2877, 0.071], ["H", "8f", 0.1186, 0.4539, 0.0335], ["H", "8f", 0.1154, 0.1233, 0.919], ["H", "8f", 0.1197, 0.4827, 0.3389], ["H", "8f", 0.1392, 0.0595, 0.1694], ["H", "8f", 0.1417, 0.1753, 0.7867], ["H", "8f", 0.1426, 0.3971, 0.7387], ["H", "8f", 0.2024, 0.1654, 0.2762]], "relaxed_in": "r²SCAN+rVV10", "starting_structure": "a calculated one from the Materials Project"}, "ground_state": {"method": "r²SCAN+rVV10", "program": "dft", "energy_above_hull_meV_per_atom": 47, "magnetic_order": "none"}, "notes_on_the_results": {"notes": ["Without the coupling, neither edge is a threefold level that lies clear of the other bands, so no split-off energy is given."]}, "run_times": {"this_property": ["r²SCAN single point, 2 runs (78 atoms): 21 s (16 k-points) and 33 s (60 k-points) on 16 vCPUs (Intel Xeon).", "r²SCAN single point with band energies, 2 runs (78 atoms, 16 k-points): 14 s (bands at 6 k-points) and 29 s (bands at 59 k-points) on 16 vCPUs (Intel Xeon).", "r²SCAN+SOC single point with band energies (78 atoms, 16 k-points, with a search for the band edges over many further k-points): 50 s on 16 vCPUs (Intel Xeon).", "Together these used 39 vCPU-minutes."]}}